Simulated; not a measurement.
{"formula": "BaZrS3", "space_group": "Pnma", "property": "relaxed structure and ground state", "method": {"name": "PBEsol", "program": "VASP 6.6.1", "in_general": "The crystal is relaxed with density functional theory in VASP, a plane-wave PAW code, using PBEsol, a GGA functional, with spin. DFT starts from a learned potential's guess (PET-MAD or PET-OMat) where that lies near the starting structure, and from the starting structure too where the guess goes far. A few collinear magnetic orders are tried wherever a moment survives, and the relaxation keeps the starting symmetry unless such an order lowers it. All this is at 0 K, for perfectly ordered crystals, without zero-point energy, spin–orbit coupling, a Hubbard U or long-range dispersion forces. VASP gives the energies, forces and stresses, and our own optimiser moves the atoms and the cell, with the stress corrected for the finite cutoff."}, "values": {"volume_Å3_per_atom": 24.28, "density_g_per_cm3": 4.44, "formation_energy_eV_per_atom": -1.896, "band_gap_eV": 0.92, "least_direct_gap_eV": 0.92, "magnetic_order": "none"}, "structure": {"cell": {"a": 7.074, "b": 9.911, "c": 6.927}, "sites": [["Ba", "4c", 0.054, 0.25, 0.4879], ["Zr", "4a", 0, 0, 0], ["S", "4c", 0.4942, 0.25, 0.5656], ["S", "8d", 0.2082, 0.5345, 0.7077]], "relaxed_in": "PBEsol", "starting_structure": "a calculated one from the Materials Project", "before_relaxation": {"space_group": "Pnma", "cell": {"a": 7.134, "b": 10.042, "c": 7.064}, "sites": [["Ba", "4c", 0.043, 0.25, 0.4912], ["Zr", "4a", 0, 0, 0], ["S", "4c", 0.4942, 0.25, 0.5609], ["S", "8d", 0.2133, 0.5318, 0.7134]]}}, "notes_on_the_results": {"notes": ["Relaxed BaZrS₃: space group Pnma, 20 atoms in the primitive cell, 24.28 Å³ per atom, 4.44 g/cm³", "Neighbours: Ba has 10 S (8 at 3.12 to 3.38 and 2 at 3.86 to 4.00 Å) and 2 Zr at 4.01 Å [2 more S at 4.29 Å]. Zr has 6 S (2 at 2.52, 2 at 2.53 and 2 at 2.54 Å) [ZrS₆ octahedron]. S1 has 2 Zr at 2.52 Å (159° apart) and 4 Ba (2 at 3.12 to 3.16 and 2 at 3.86 to 4.00 Å). S2 has 2 Zr at 2.53 and 2.54 Å (155° apart) and 3 Ba (1 at 3.14, 1 at 3.34 and 1 at 3.38 Å).", "Formation energy: −1.896 eV per atom, from bcc Ba (space group Im-3m), hcp Zr (space group P6_3/mmc) and orthorhombic S₈ (space group Fddd).", "Magnetism: no moments survive from a start with parallel spins.", "Band gap (PBEsol): 0.92 eV, direct, at Γ."]}, "run_times": {"this_calculation": ["VASP, PBEsol single point, 3 runs (20 atoms): from 81 s (18 k-points, spin-polarised, light settings) to 2.8 min (64 k-points) on 32 vCPUs, summing to 5.8 min.", "The learned potential PET-OMat, finite-difference Hessian to precondition DFT's relaxation (20 atoms): 8 s on 4 vCPUs (Intel Xeon).", "VASP, PBEsol relaxation (20 atoms, 24 k-points, 4 steps): 3.4 min on 32 vCPUs (AMD EPYC).", "VASP, PBEsol single point with band energies (20 atoms, 54 k-points, bands at 98 k-points): 5.3 min on 32 vCPUs (AMD EPYC).", "Together these used 7.7 vCPU-hours."]}}